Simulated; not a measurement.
{"formula": "Ca2CoWO6", "space_group": "R3", "property": "refractive index and optical absorption", "method": {"name": "r²SCAN+U by independent particles, moved to HSE06's gap, without excitons, local fields, phonons or spin–orbit coupling", "program": "dft", "known_error": "We have no test on magnets, and in our tests on 54 other crystals with direct gaps over 1.2 eV, it missed the refractive index measured below the gap by 3% on average."}, "notes": ["In a magnet one shift for all transitions is crude, and those within an ion's own shell, which colour many such crystals, are missing. If p, d or f levels of W form a band edge, spin–orbit coupling mixes them, which can brighten a weak or forbidden transition, though not one that parity forbids, and can shrink the spread between polarisations.", "The onsets share the error of HSE06's gap. In our tests on 44 magnetic insulators of 3d metals, HSE06 missed the measured gap, mostly an edge of absorption, by 0.7 eV on average, and was usually too wide.", "The remaining notes are on the crystal's structure and ground state.", "In our tests on oxides, the gap in r²SCAN with a U missed measured ones by 0.5 eV on average, and was about as often too wide as too narrow.", "r²SCAN+U can choose the wrong magnetic order, or give one to a crystal that really has none."], "values": {"refractive_index_at_long_wavelengths": 2.15, "electronic_permittivity": 4.62, "refractive_index_at_589_nm": 2.23, "refractive_index_at_589_nm_by_polarisation": {"across c": 2.24, "along c": 2.21}, "birefringence_at_long_wavelengths": 0.031, "birefringence_at_589_nm": 0.034, "abbe_number": 19, "onset_of_direct_absorption_at_1_per_μm_eV": 3.67, "onset_above_band_gap_eV": 0.33, "onset_of_direct_absorption_at_10_per_μm_eV": 3.89, "direct_absorption_at_589_nm_per_μm": 0, "efficiency_of_an_ideal_solar_cell_0.5_μm_thick_by_direct_absorption_percent": 0.6}, "structure": {"cell": {"a": 5.512, "c": 13.493}, "sites": [["Ca", "3a", 0, 0, 0], ["Ca", "3a", 0, 0, 0.5027], ["Co", "3a", 0, 0, 0.2388], ["W", "3a", 0, 0, 0.7358], ["O", "9b", 0.0114, 0.4241, 0.4776], ["O", "9b", 0.0937, 0.7354, 0.3152]], "relaxed_in": "r²SCAN+U (U = 2.3 eV on Co and 3 eV on W)", "starting_structure": "a calculated one from the Materials Project"}, "ground_state": {"method": "r²SCAN+U", "program": "dft", "energy_above_hull_meV_per_atom": 27, "magnetic_order": "antiferromagnetic"}, "notes_on_the_results": {"notes": ["Every transition is moved up by 0.72 eV, which makes the least direct gap 3.58 eV, as in HSE06. The band gap in HSE06 is 3.35 eV, and without phonons nothing is absorbed between the two.", "The transition across r²SCAN+U's least direct gap is weak: its Kane energy 2|p|²/m is 0.01 eV, as a mean over polarisations (0.01 across c and 0.00 along c). The first transition at that point whose mean Kane energy is 1 eV or more lies 1.57 eV higher.", "Some polarisation reaches 1 per μm at 3.67 eV, and at 3.84 eV all of them do, a spread of 0.18 eV. By axis, it is first reached at 3.67 eV across c and 3.84 eV along c.", "Up to 11 eV, the mean ε₂, smoothed by 0.1 eV, has peaks of 3.2 at 4.4 eV, 6.4 at 6.1 eV and 4.8 at 9.4 eV.", "The remaining notes are on the crystal's structure and ground state.", "The crystal lies 27 meV per atom above another structure of this formula, a measured one (COD 7222332) in space group P2_1/c."]}, "run_times": {"this_property": ["HSE06 single point (20 atoms, 32 k-points, spin-polarised): 46 s on 16 vCPUs (AMD EPYC).", "r²SCAN+U single point with independent-particle optics, 2 runs (20 atoms, 200 k-points, spin-polarised): 67 s (1 k-point for the optics, 71 empty bands) and 11 min (95 empty bands, k·p interpolation between the k-points) on 16 vCPUs (AMD EPYC).", "Together these used 3.6 vCPU-hours."]}}